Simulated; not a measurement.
{"material": "monolayer h-BN on HfSiS", "family": "monolayer boron nitride on conductors", "design": {"channel": "h-BN", "contact": "HfSiS", "face": null}, "system": "monolayer h-BN on HfSiS", "channel": "h-BN", "contact": "HfSiS", "contact_structure": "ZrSiS type", "contact_face": "(001)", "method": "One unstrained sheet on a slab of the contact, relaxed in r²SCAN+rVV10 by our DFT code, with 0.1 eV of Gaussian smearing, from a structure that the learned potential PET-MAD had chosen and relaxed. The free sheet's HSE06 band edges, with spin–orbit shifts from r²SCAN in VASP, are placed by the electrostatic potential at the sheet's innermost atoms. The values are the cells' weighted mean.", "check_against_measurements": {"summary": "Against published spectra on nine clean conductors (graphite, and faces of Cu, Ni, Pt, Ir, Rh and Ru, such as those of Fernandez et al.), the hole barriers were all too low, by 0.49 eV on average. The change from one contact to another was 0.40 eV off (root mean square), against 0.93 for predicting no change, or 0.39 against 0.52 without Ni. Rh counts at the upper of its two bands, and Ru at an upper band that was read by eye from a figure of Brugger et al. (2008). With the value that they state, the change is 1.14 eV off, against 1.44. A tenth measured contact gave no result. The other properties, the metallic compounds and the layered conductors but graphite weren't compared. These figures are from single relaxations, with no second start close to the contact.", "properties": {"hole barrier": {"bar": "missed, with an error in a change of 1.14 eV if Ru counts at its source's own value, against a bar of 0.40 and 1.44 for predicting no change, though the least resolved change rests on the 0.40 eV that its upper band gives", "least_change_taken_as_resolved": "0.4 eV"}}}, "known_limit": "A grown sheet's large moiré, with its tightly and loosely bound regions, isn't represented. Free h-BN's calculated conduction edge lies at Γ and near the vacuum level, so it is probably a diffuse state outside the sheet, which a contact would move. It was shifted rigidly all the same. The barrier to the sheet's own band at K is about 0.5 eV higher.", "limits": "This is an ideal, clean and static contact to an undoped sheet, unlike a metal that is evaporated straight onto one. The free sheet's edges are moved rigidly, which leaves out the contact's screening of the gap and the mixing of their states. Barriers read from transistors can be far lower. Only pure Fe, Co and Ni have spin, and no charge density wave is looked for, though a contact's free top layer can relax into one. The sheet can shift one thin slab's work function by up to about 0.3 eV.", "definitions": "The electron barrier is the sheet's conduction edge less the Fermi level, and the hole barrier the Fermi level less its valence edge. The spacing is between the two facing planes of atoms. The work of separation parts the two without letting either relax.", "free_sheet": {"structure": "honeycomb", "lattice_A": [2.499, 2.499], "ionisation_energy_eV": 6.576, "electron_affinity_eV": 0.955}, "values": {"electron_barrier_eV": 3.56, "hole_barrier_eV": 2.061, "work_function_of_slab_underside_eV": 4.752, "vacuum_level_change_on_adding_sheet_eV": -0.187, "rigid_work_of_separation_J_per_m2": 0.28, "spacing_between_outer_planes_A": 3.364}, "cells": [{"contact_thickness": "2 layers", "contact_strains": [0.0043, -0.006], "area_A2": 86.56, "weight": 1, "values": {"electron_barrier_eV": 3.56, "hole_barrier_eV": 2.061, "work_function_of_slab_underside_eV": 4.752, "vacuum_level_change_on_adding_sheet_eV": -0.187, "rigid_work_of_separation_J_per_m2": 0.28, "spacing_between_outer_planes_A": 3.364}, "largest_force_eV_per_A": 0.01, "structure_from_learned_potential": {"cell_A": [[-4.999, 0.0, 0.0], [-2.499, -17.317, 0.0], [0.0, 0.0, 31.613]], "symbols": ["B", "N", "B", "N", "B", "N", "B", "N", "B", "N", "B", "N", "B", "N", "B", "N", "B", "N", "B", "N", "B", "N", "B", "N", "B", "N", "B", "N", "B", "N", "B", "N", "S", "S", "S", "S", "S", "S", "S", "Hf", "Hf", "Hf", "Hf", "Hf", "Hf", "Hf", "Si", "Si", "Si", "Si", "Si", "Si", "Si", "Si", "Si", "Si", "Si", "Si", "Si", "Si", "Hf", "Hf", "Hf", "Hf", "Hf", "Hf", "Hf", "S", "S", "S", "S", "S", "S", "S", "S", "S", "S", "S", "S", "S", "S", "Hf", "Hf", "Hf", "Hf", "Hf", "Hf", "Hf", "Si", "Si", "Si", "Si", "Si", "Si", "Si", "Si", "Si", "Si", "Si", "Si", "Si", "Si", "Hf", "Hf", "Hf", "Hf", "Hf", "Hf", "Hf", "S", "S", "S", "S", "S", "S", "S"], "positions_A": [[-11.233, -26.352, 24.564], [-11.233, -24.91, 24.56], [-8.731, -26.352, 24.562], [-8.732, -24.91, 24.557], [-9.982, -24.19, 24.543], [-9.982, -22.746, 24.539], [-11.234, -22.024, 24.572], [-11.232, -20.582, 24.566], [-7.483, -24.187, 24.581], [-7.483, -22.745, 24.613], [-8.731, -22.024, 24.57], [-8.732, -20.582, 24.562], [-9.982, -19.861, 24.551], [-9.982, -18.417, 24.554], [-7.483, -19.86, 24.571], [-7.483, -18.418, 24.574], [-8.731, -17.696, 24.565], [-8.733, -16.253, 24.568], [-9.982, -15.531, 24.566], [-9.983, -14.087, 24.581], [-6.234, -17.696, 24.566], [-6.233, -16.253, 24.568], [-7.483, -15.534, 24.56], [-7.483, -14.088, 24.543], [-8.734, -13.367, 24.559], [-8.734, -11.923, 24.565], [-6.232, -13.367, 24.558], [-6.232, -11.923, 24.562], [-7.483, -11.204, 24.55], [-7.483, -9.759, 24.534], [-4.983, -11.199, 24.582], [-4.984, -9.756, 24.608], [-4.996, -4.948, 21.219], [-2.497, -2.475, 21.212], [0.003, 0.005, 21.218], [-4.996, -9.897, 21.21], [-2.497, -7.426, 21.209], [-4.996, -14.844, 21.211], [-2.495, -12.367, 21.211], [-2.495, -4.95, 20.223], [-4.995, -2.473, 20.234], [-2.495, 0.002, 20.223], [-2.495, -9.896, 20.222], [-4.995, -7.423, 20.228], [-2.495, -14.84, 20.225], [-4.994, -12.369, 20.222], [-3.749, -3.709, 18.107], [-1.248, -1.236, 18.107], [-6.248, -16.078, 18.105], [-3.748, -8.657, 18.105], [-1.248, -6.184, 18.106], [-3.748, -13.604, 18.104], [-6.247, -11.131, 18.104], [-3.748, -6.183, 18.106], [-1.247, -3.708, 18.107], [-3.748, -1.234, 18.108], [-3.747, -11.13, 18.104], [-1.247, -8.656, 18.105], [-3.747, -16.076, 18.105], [-6.246, -13.603, 18.105], [-4.999, -4.948, 15.974], [-2.499, -2.474, 15.974], [0.0, 0.0, 15.974], [-4.999, -9.895, 15.974], [-2.499, -7.421, 15.974], [-4.999, -14.843, 15.974], [-2.499, -12.369, 15.974], [-2.499, -4.948, 15.076], [-4.999, -2.474, 15.076], [-2.499, 0.0, 15.076], [-2.499, -9.895, 15.076], [-4.999, -7.421, 15.076], [-2.499, -14.843, 15.076], [-4.999, -12.369, 15.076], [-4.999, -4.948, 13.138], [-2.499, -2.474, 13.138], [0.0, 0.0, 13.138], [-4.999, -9.895, 13.138], [-2.499, -7.421, 13.138], [-4.999, -14.843, 13.138], [-2.499, -12.369, 13.138], [-2.499, -4.948, 12.242], [-4.999, -2.474, 12.242], [-2.499, 0.0, 12.242], [-2.499, -9.895, 12.242], [-4.999, -7.421, 12.242], [-2.499, -14.843, 12.242], [-4.999, -12.369, 12.242], [-3.749, -3.711, 10.106], [-1.25, -1.237, 10.106], [-6.249, -16.08, 10.106], [-3.749, -8.658, 10.106], [-1.25, -6.184, 10.106], [-3.749, -13.606, 10.106], [-6.249, -11.132, 10.106], [-3.749, -6.184, 10.106], [-1.25, -3.711, 10.106], [-3.749, -1.237, 10.106], [-3.749, -11.132, 10.106], [-1.25, -8.658, 10.106], [-3.749, -16.08, 10.106], [-6.249, -13.606, 10.106], [-4.999, -4.948, 7.984], [-2.499, -2.474, 7.984], [0.0, 0.0, 7.984], [-4.999, -9.895, 7.984], [-2.499, -7.421, 7.984], [-4.999, -14.843, 7.984], [-2.499, -12.369, 7.984], [-2.499, -4.948, 7.0], [-4.999, -2.474, 7.0], [-2.499, 0.0, 7.0], [-2.499, -9.895, 7.0], [-4.999, -7.421, 7.0], [-2.499, -14.843, 7.0], [-4.999, -12.369, 7.0]]}, "structure_after_dft": {"cell_A": [[-4.999, 0.0, 0.0], [-2.499, -17.317, 0.0], [0.0, 0.0, 31.613]], "symbols": ["B", "N", "B", "N", "B", "N", "B", "N", "B", "N", "B", "N", "B", "N", "B", "N", "B", "N", "B", "N", "B", "N", "B", "N", "B", "N", "B", "N", "B", "N", "B", "N", "S", "S", "S", "S", "S", "S", "S", "Hf", "Hf", "Hf", "Hf", "Hf", "Hf", "Hf", "Si", "Si", "Si", "Si", "Si", "Si", "Si", "Si", "Si", "Si", "Si", "Si", "Si", "Si", "Hf", "Hf", "Hf", "Hf", "Hf", "Hf", "Hf", "S", "S", "S", "S", "S", "S", "S", "S", "S", "S", "S", "S", "S", "S", "Hf", "Hf", "Hf", "Hf", "Hf", "Hf", "Hf", "Si", "Si", "Si", "Si", "Si", "Si", "Si", "Si", "Si", "Si", "Si", "Si", "Si", "Si", "Hf", "Hf", "Hf", "Hf", "Hf", "Hf", "Hf", "S", "S", "S", "S", "S", "S", "S"], "positions_A": [[-11.233, -26.354, 24.607], [-11.232, -24.912, 24.608], [-8.73, -26.354, 24.606], [-8.731, -24.912, 24.606], [-9.981, -24.191, 24.586], [-9.981, -22.747, 24.569], [-11.233, -22.026, 24.593], [-11.231, -20.583, 24.585], [-7.482, -24.189, 24.619], [-7.482, -22.747, 24.632], [-8.73, -22.026, 24.593], [-8.732, -20.583, 24.584], [-9.981, -19.861, 24.569], [-9.981, -18.417, 24.567], [-7.482, -19.861, 24.586], [-7.482, -18.419, 24.585], [-8.731, -17.696, 24.571], [-8.732, -16.253, 24.57], [-9.981, -15.53, 24.574], [-9.981, -14.087, 24.6], [-6.233, -17.696, 24.571], [-6.232, -16.253, 24.57], [-7.482, -15.532, 24.566], [-7.482, -14.088, 24.561], [-8.732, -13.366, 24.583], [-8.732, -11.923, 24.596], [-6.232, -13.366, 24.583], [-6.232, -11.923, 24.595], [-7.482, -11.203, 24.584], [-7.482, -9.759, 24.573], [-4.982, -11.2, 24.613], [-4.982, -9.759, 24.644], [-4.999, -4.944, 21.226], [-2.5, -2.475, 21.225], [-0.0, 0.003, 21.225], [-4.999, -9.896, 21.226], [-2.5, -7.421, 21.226], [-4.999, -14.847, 21.225], [-2.5, -12.369, 21.225], [-2.5, -4.947, 20.227], [-4.999, -2.473, 20.225], [-2.5, -0.0, 20.225], [-2.5, -9.895, 20.229], [-4.999, -7.421, 20.226], [-2.5, -14.843, 20.226], [-4.999, -12.37, 20.226], [-3.749, -3.711, 18.101], [-1.25, -1.237, 18.101], [-6.249, -16.08, 18.101], [-3.749, -8.658, 18.102], [-1.25, -6.184, 18.102], [-3.749, -13.606, 18.101], [-6.249, -11.132, 18.102], [-3.749, -6.184, 18.102], [-1.25, -3.711, 18.101], [-3.749, -1.237, 18.101], [-3.749, -11.132, 18.102], [-1.25, -8.658, 18.102], [-3.749, -16.08, 18.101], [-6.248, -13.606, 18.101], [-4.999, -4.948, 15.948], [-2.499, -2.474, 15.948], [0.0, 0.0, 15.948], [-4.999, -9.895, 15.948], [-2.499, -7.421, 15.948], [-4.999, -14.843, 15.948], [-2.499, -12.369, 15.948], [-2.499, -4.948, 15.06], [-4.999, -2.474, 15.06], [-2.499, 0.0, 15.06], [-2.499, -9.895, 15.06], [-4.999, -7.421, 15.06], [-2.499, -14.843, 15.06], [-4.999, -12.369, 15.06], [-4.999, -4.948, 13.135], [-2.499, -2.474, 13.135], [0.0, 0.0, 13.135], [-4.999, -9.895, 13.135], [-2.499, -7.421, 13.135], [-4.999, -14.843, 13.135], [-2.499, -12.369, 13.135], [-2.499, -4.948, 12.246], [-4.999, -2.474, 12.246], [-2.499, 0.0, 12.246], [-2.499, -9.895, 12.246], [-4.999, -7.421, 12.246], [-2.499, -14.843, 12.246], [-4.999, -12.369, 12.246], [-3.749, -3.711, 10.093], [-1.25, -1.237, 10.093], [-6.249, -16.08, 10.093], [-3.749, -8.658, 10.093], [-1.25, -6.184, 10.093], [-3.749, -13.606, 10.093], [-6.249, -11.132, 10.093], [-3.749, -6.184, 10.093], [-1.25, -3.711, 10.093], [-3.749, -1.237, 10.093], [-3.749, -11.132, 10.093], [-1.25, -8.658, 10.093], [-3.749, -16.08, 10.093], [-6.249, -13.606, 10.093], [-4.999, -4.948, 7.968], [-2.499, -2.474, 7.968], [0.0, 0.0, 7.968], [-4.999, -9.895, 7.968], [-2.499, -7.421, 7.968], [-4.999, -14.843, 7.968], [-2.499, -12.369, 7.968], [-2.499, -4.948, 6.961], [-4.999, -2.474, 6.961], [-2.499, 0.0, 6.961], [-2.499, -9.895, 6.961], [-4.999, -7.421, 6.961], [-2.499, -14.843, 6.961], [-4.999, -12.369, 6.961]]}}], "run_times": ["starting structure from the learned potential PET-MAD (116 atoms): 40 s on 16 vCPUs (Intel Xeon).", "r²SCAN+rVV10 relaxation in our DFT code (116 atoms): 196 s on 60 vCPUs (AMD EPYC).", "r²SCAN+rVV10 single point in our DFT code (116 atoms): 154 s on 60 vCPUs (AMD EPYC).", "r²SCAN+rVV10 single points on the whole and its two parts in our DFT code (116 atoms): 274 s on 60 vCPUs (AMD EPYC)."]}